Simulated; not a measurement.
{"formula": "La4Co2Ag", "space_group": "Cmcm", "property": "optical response and colour of a metal", "method": {"name": "r²SCAN", "program": "dft", "known_error": "In our tests on 21 metals, its reflectance near 633 nm missed the measured one by 4 percentage points in the median, but by 19 to 28 in copper, TiN and AuAl₂, and in an earlier test by 38 in VN."}, "notes": ["The spectrum is that of independent particles, without local fields or spin–orbit coupling. The free electrons' damping isn't calculated, but taken as 0.1 eV. The transitions between bands are smeared by 0.1 eV, and their lifetimes, which would smooth peaks and dips, are left out.", "A reflectance is a flat surface's at normal incidence, and the colour is that of its mirror reflection in daylight. They and ε are means over polarisations. The film is free-standing and has that mean ε, and the sunlight is AM1.5G. The sphere is far smaller than the wavelength, and a value for a range is a mean over photon energy.", "r²SCAN misplaces the f levels of La, so the transitions from or to them are unreliable.", "The lowest plasmon is taken as the first energy at which ε₁ rises through zero with an ε₂ under 2, or under 5 if that zero is sharp. The strongest peak of energy loss can lie far higher. Over 8 eV ε₁ often grazes zero, so the plasmon can be many eV wide, and another zero could have counted. Its energy hasn't been tested against measurement.", "The remaining notes are on the crystal's structure and ground state.", "r²SCAN puts the magnetic metals Cr, Fe and Co too low in energy beside many of their compounds, so one that has been made can seem unstable, most of all where that element is among its competing phases."], "values": {"unscreened_plasma_energy_of_free_electrons_eV": 2.18, "least_unscreened_plasma_energy_over_polarisations_eV": 1.59, "polarisation_of_plasmon_and_onset": "along a", "lowest_plasmon_eV": 11.29, "interband_onset_eV": null, "reflectance_percent": {"450 nm": 52, "550 nm": 56, "633 nm": 60, "650 nm": 60}, "permittivity_at_633_nm": {"ε1": -5.8, "ε2": 20}, "interband_ε2": {"0.5 eV": 80, "0.75 eV": 60, "1 eV": 54, "1.25 eV": 36, "1.5 eV": 29, "2 eV": 19, "3 eV": 13, "5 eV": 5.4}, "plasmonic_quality_−ε1/ε2_at_633_nm": 0.29, "colour_CIELAB": {"L*": 80, "a*": 1, "b*": 4, "C*": 4}, "sunlight_absorbed_by_an_opaque_piece_percent": 38, "daylight_through_a_10_nm_film_percent": 25, "width_of_hyperbolic_range_eV": 0.0, "absorption_of_a_small_sphere_in_water_um2_per_um3": {"400 to 700 nm": 18, "700 to 1350 nm": 4.4}, "mean_interband_ε2_from_800_to_2500_nm": 49}, "structure": {"cell": {"a": 4.685, "b": 11.945, "c": 13.287}, "sites": [["La", "4a", 0, 0, 0], ["La", "4c", 0, 0.4103, 0.25], ["La", "8f", 0, 0.2806, 0.6042], ["Co", "8f", 0, 0.3961, 0.0453], ["Ag", "4c", 0, 0.1063, 0.25]], "relaxed_in": "r²SCAN", "starting_structure": "a calculated one from the Alexandria database"}, "ground_state": {"method": "r²SCAN", "program": "dft", "energy_above_hull_meV_per_atom": 76, "magnetic_order": "none"}, "notes_on_the_results": {"notes": ["The free electrons' plasma energy is 2.18 eV (2.7 along a, 1.6 along b and 2.1 along c). The plasmon is given for light polarised along a, where the crystal conducts best. With the transitions between bands, the lowest plasmon lies at 11.29 eV, where that polarisation's ε₁ rises through zero and ε₂, with the free electrons' part, is 0.73.", "For light polarised along a, the ε₂ of the transitions between bands is already over 1 at 0.3 eV, the lowest energy that is looked at, so no onset is given. A clear window, in which it stays under 1 just above the plasmon, is looked for only where the plasmon lies under 5 eV.", "At 633 nm, depending on the polarisation, it reflects 61% along a, 56% along b and 62% along c, a contrast of 6 points.", "The absorption of a small sphere of it in water has no strong, clear peak between 0.5 and 5 eV, but rises to 98 μm² per μm³ by 5 eV. The sphere's plasmon needs ε₁ near −3.5 and a small ε₂.", "From 0.3 eV, the lowest energy that is looked at, to 1.10 eV, ε₁ is negative for one polarisation and positive for another. But to count as hyperbolic it has to be larger in size than ε₂ in both, and no such range is 0.05 eV wide. Within that stretch it comes nearest at 0.91 eV, where ε is −23 + 65i along a, 6.3 + 54i along b and 21 + 58i along c."]}, "run_times": {"this_property": ["r²SCAN single point with independent-particle optics (14 atoms, 180 k-points, 90-point k-mesh for the optics, 316 bands, k·p interpolation between the k-points): 5.7 min on 4 vCPUs (AMD EPYC)."]}}